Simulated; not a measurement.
{"formula": "NaZnCrCl6", "space_group": "P-31c", "property": "orbital make-up of the electronic states", "method": {"name": "r²SCAN+U (U = 1 eV on Cr), with Löwdin's projections of the states", "program": "our DFT code", "known_error": "In our tests on eleven compounds of Cr to Ni, VASP's U, which acts on other orbitals than our DFT code's, gave the d states 1 to 9 points more of the valence edge, in one made the lowest empty state another band's, and moved the d states' centre up by up to 0.4 eV and the anion's p down by up to 0.6 in the five where those were compared, while another choice of orbitals often changes a share by 10 to 60% of itself."}, "notes": ["Our DFT code projects the states on free atoms' orbitals, made orthogonal by Löwdin's method, and our own script averages over energy, so counts and shares are approximate.", "A shell's centre is the mean energy of the middle 80% of its filled states, over all its element's atoms, and its marks are the means around their 10% and 90% points. Its count includes its share of the bonds, so a formally empty shell has one too.", "In our tests against measurement (in arXiv:1505.05245 and arXiv:2007.11150), r²SCAN put the d states of Zn and Cd 1.6 to 3.2 eV too high.", "Energies are from the valence-band top, and states are counted down to −17 eV. A shell may have gaps between its marks, so its centre is a mean and needn't be a level. Weight in a distant band can pull a mark far out, and the centre too.", "The U lowers the filled states of the shell that it acts on and raises the empty ones, so these figures depend on its size.", "The shares of the highest filled and the lowest empty state are means over any states that are degenerate with them. Those within 0.3 eV can differ, since a flatter band nearby can outweigh that state.", "The rest of the states lies in shells that aren't named, such as most elements' outer s, or in no orbital, as between the atoms. Most metals' empty p shells aren't projected on, so their neighbours' counts and shares take in part of that weight.", "The remaining notes are on the crystal's structure and ground state.", "In our tests on five chlorides and bromides, the gap in r²SCAN with a U was up to 1.5 eV too narrow.", "r²SCAN+U can choose the wrong magnetic order, or give one to a crystal that really has none."], "caution": "The crystal's structure or ground state is in some doubt; see the notes after the results.", "values": {"filled_shells": {"Zn 3d": {"electrons_per_atom": 10.0, "centre_eV": -4.98, "lower_mark_eV": -5.1, "upper_mark_eV": -3.9}, "Cr 3d": {"electrons_per_atom": 4.4, "centre_eV": -1.96, "lower_mark_eV": -4.7, "upper_mark_eV": -0.2}, "Cl 3p": {"electrons_per_atom": 5.6, "centre_eV": -1.75, "lower_mark_eV": -3.7, "upper_mark_eV": -0.3}}, "shares_within_0.3_eV_of_the_valence_band_top_percent": {"Cl 3p": 78, "Cr 3d": 19, "Zn 3d": 2, "the rest": 1}, "shares_within_0.3_eV_of_the_conduction_band_bottom_percent": {"Cr 3d": 61, "Cl 3p": 33, "the rest": 6}, "shares_of_the_highest_filled_state_percent": {"Cl 3p": 71, "Cr 3d": 27, "Zn 3d": 1, "the rest": 1}, "shares_of_the_lowest_empty_state_percent": {"Cr 3d": 62, "Cl 3p": 31, "the rest": 7}}, "structure": {"cell": {"a": 6.216, "c": 12.223}, "sites": [["Na", "2b", 0, 0, 0], ["Zn", "2c", "1/3", "2/3", 0.25], ["Cr", "2d", "2/3", "1/3", 0.25], ["Cl", "12i", 0.0114, 0.3676, 0.639]], "relaxed_in": "r²SCAN+U (U = 1 eV on Cr)", "starting_structure": "a calculated one from the Alexandria database"}, "ground_state": {"method": "r²SCAN+U", "program": "our DFT code", "energy_above_hull_meV_per_atom": 21, "magnetic_order": "antiferromagnetic", "kind_of_order_is_decided_in_this_method": false}, "notes_on_the_results": {"notes": ["The remaining notes are on the crystal's structure and ground state.", "The magnetic order is undecided, since the lowest states are too close to rank with confidence."]}, "run_times": {"this_property": ["Our DFT code, r²SCAN+U single point with density of states (36 atoms, 36 k-points, 270-point k-mesh for the density of states, spin-polarised): 3.5 min on 16 vCPUs (Intel Xeon)."]}}